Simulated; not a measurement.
{"formula": "Ag2PtO4", "space_group": "C2/m", "property": "electric field gradients and quadrupole couplings", "method": {"name": "r²SCAN", "program": "dft", "known_error": "In our tests on 74 crystals, none a known magnet or with a U, 83 quadrupole couplings lay typically 10% from the measured ones, but small ones can be far off, and in four salts with nearly degenerate d orbitals Fe's Mössbauer splittings were mostly 1.6 to 3 times too large."}, "notes": ["The gradients are for atoms at rest. Vzz is the tensor's principal value of largest size. A coupling is the size of eQVzz/h, for the isotope's tabulated quadrupole moment Q (Stone, IAEA, INDC(NDS)-0833, 2021). A site's number counts its element's sites in the structure's order.", "Spin–orbit coupling is left out, which can move the gradients at and beside Pt. In our tests it moved some heavy elements' by next to nothing, and Bi's in Bi₂Se₃ by over half.", "The gradients are those of the magnetic state, whose order, uneven filling of the orbitals or slight distortion can give a site a gradient or an asymmetry that the structure's symmetry forbids. Where it makes a site's atoms differ, the largest is given. An NQR line leaves out the hyperfine field of that order, which would split it.", "The remaining notes are on the crystal's structure and ground state.", "Without a U, r²SCAN can turn an insulating oxide or halide with moments into a metal.", "The magnetic orders were compared without spin–orbit coupling, which is strong on Pt, and can change which is lowest.", "r²SCAN can give a metal moments that are too large, or that the real one lacks, and can choose the wrong order."], "caution": "Some of these results are doubtful; see the notes after them.", "structure": {"cell": {"a": 10.785, "b": 3.082, "c": 6.018, "beta": 115.51}, "sites": [["Ag", "4i", 0.3545, 0, 0.3772], ["Pt", "2a", 0, 0, 0], ["O", "4i", 0.1302, 0, 0.3386], ["O", "4i", 0.3981, 0, 0.0575]], "relaxed_in": "r²SCAN", "starting_structure": "a calculated one from the Alexandria database"}, "values": {"sites": {"Ag": {"Vzz_1e21_V_per_m2": -8.87, "asymmetry": 0.17}, "Pt": {"Vzz_1e21_V_per_m2": null}, "O1": {"Vzz_1e21_V_per_m2": 5.51, "asymmetry": 0.34, "Vzz_axis": "at 15° to its shortest bond (to Pt)", "isotope": "17O", "quadrupole_coupling_size_MHz": 3.41, "highest_NQR_line_MHz": 1.0}, "O2": {"Vzz_1e21_V_per_m2": -12.1, "asymmetry": 0.34, "Vzz_axis": "at 83° to its shortest bond (to Pt)", "isotope": "17O", "quadrupole_coupling_size_MHz": 7.51, "highest_NQR_line_MHz": 2.2}}}, "ground_state": {"method": "r²SCAN", "program": "dft", "energy_above_hull_meV_per_atom": 96, "magnetic_order": "ferromagnetic", "kind_of_order_is_decided_in_this_method": false}, "notes_on_the_results": {"notes": ["In 10²¹ V/m², Vzz comes out as −14.0 (asymmetry 0.24) at Pt. That isn't given as a value, since it's what is left of large parts that cancel, on which our codes have disagreed.", "By Löwdin's projections, O1's p orbital along the axis of Vzz holds 1.55 electrons, and the two across it 1.66 each on average; O2's p orbital along the axis of Vzz holds 1.82 electrons, and the two across it 1.55 each on average. These counts move charge from anions to cations, so they compare only between sites with like neighbours, and to about 0.03 electron. In our tests such counts followed large changes of a gradient, but not always those of about 10%.", "At Ag, a coarser mesh of k-points may change the gradient by up to a quarter, or by 0.04 × 10²¹ V/m² where it is small.", "The remaining notes are on the crystal's structure and ground state.", "The magnetic order is undecided, since the lowest states are too close to rank with confidence.", "Spin–orbit coupling takes the ground state's density of states at the Fermi level from 0.19 to 0.25 per eV per atom."]}, "run_times": {"this_property": ["r²SCAN single point with electric field gradients, 2 runs (7 atoms, spin-polarised): 50 s (2,520 k-points) and 80 s (4,704 k-points) on 16 vCPUs (AMD EPYC).", "r²SCAN single point (7 atoms, 1,152 k-points, spin-polarised): 18 s on 16 vCPUs (AMD EPYC).", "Together these used 39 vCPU-minutes."]}}